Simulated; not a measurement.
{"formula": "Ag8SnTe6", "space_group": "Pmn2_1", "property": "effective masses", "method": {"name": "r²SCAN+rVV10 without spin–orbit coupling or phonons, as the bare bands' conductivity masses, averaged over each edge's carriers at 300 K", "program": "The DFT code and BoltzTraP2 26.3.1", "known_error": "In our tests against HSE06 with spin–orbit coupling, r²SCAN's mean masses were 8% off for the electrons of 12 semiconductors and 13% off for the holes of nine, which were mostly too light."}, "notes": ["A carrier's mass is the harmonic mean over directions.", "The distance to the next band is the least at one k-point, among the states within 0.1 eV of the edge.", "A density-of-states mass gives the effective density of states at 300 K, and can lie under the conductivity mass where a band isn't parabolic.", "Spin–orbit coupling on its heavy atoms can change the masses markedly.", "The remaining notes are on the crystal's structure and ground state.", "r²SCAN+rVV10 puts Cu's and Ag's filled d levels too high, so such a compound's gap is typically 0.6 to 1.1 eV too narrow, and can close."], "caution": "The crystal's structure or ground state is in some doubt; see the notes after the results.", "values": {"electron_mass_mₑ": 0.22, "electron_masses_by_direction_mₑ": {"along a": 0.21, "along c": 0.21, "along b": 0.23}, "electron_density_of_states_mass_mₑ": 0.19, "effective_density_of_conduction_states_at_300_K_per_cm3": 2.2e+18, "conduction_bottom_at": "Γ", "distance_to_the_next_conduction_band_eV": 0.42, "hole_mass_mₑ": 0.71, "hole_masses_by_direction_mₑ": {"along b": 0.35, "along c": 1.1, "along a": 2.1}, "hole_density_of_states_mass_mₑ": 0.93, "effective_density_of_valence_states_at_300_K_per_cm3": 2.3e+19, "valence_top_at": "Γ", "distance_to_the_next_valence_band_eV": 0.03}, "structure": {"cell": {"a": 8.429, "b": 8.226, "c": 11.625}, "sites": [["Ag", "2a", 0, 0.1228, 0], ["Ag", "2a", 0, 0.1873, 0.415], ["Ag", "4b", 0.1761, 1.0185, 0.2114], ["Ag", "4b", 0.2282, 0.6159, 0.8336], ["Ag", "4b", 0.2418, 0.6898, 0.0857], ["Sn", "2a", 0, 0.7448, 0.4782], ["Te", "2a", 0, 0.0131, 0.6145], ["Te", "2a", 0, 0.3163, 0.1982], ["Te", "2a", 0, 0.5027, 0.6365], ["Te", "2a", 0, 0.7951, 0.9536], ["Te", "4b", 0.2362, 0.257, 0.8464]], "relaxed_in": "r²SCAN+rVV10", "starting_structure": "a calculated one from the Alexandria database"}, "ground_state": {"method": "r²SCAN+rVV10", "program": "dft", "energy_above_hull_meV_per_atom": 44, "magnetic_order": "none"}, "notes_on_the_results": {"notes": ["The remaining notes are on the crystal's structure and ground state.", "The crystal's relaxation moved far from the starting structure.", "The ground state's band edges weren't searched for again with spin–orbit coupling, so its gap with that may be too wide."]}, "run_times": {"this_property": ["r²SCAN+rVV10 single point with band energies, 6 runs (30 atoms, 36 k-points): from 48 s (bands at 20 k-points) to 10 min (bands at 320 k-points) on 16 vCPUs, summing to 27 min.", "BoltzTraP2, band interpolation and Boltzmann transport (30 atoms, 9 bands, 571 irreducible k-points): 9 s on 4 vCPUs (AMD EPYC).", "Together these used 7.1 vCPU-hours."]}}